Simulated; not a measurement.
{"formula": "KLiHg2F8", "space_group": "P-1", "property": "effective masses", "method": {"name": "r²SCAN without spin–orbit coupling or phonons, as the bare bands' conductivity masses, averaged over each edge's carriers at 300 K", "program": "The DFT code and BoltzTraP2 26.3.1"}, "notes": ["A carrier's mass is the harmonic mean over directions.", "The distance to the next band is the least at one k-point, among the states within 0.1 eV of the edge.", "Spin–orbit coupling on its heavy atoms can change the masses markedly.", "The moments are held in their order, which a real crystal may have lost at 300 K. Another order, even of nearly the same energy, can halve or double a heavy mass.", "Values are capped at 50 mₑ. A heavier mass is only rough, and the interpolation's noise can make it far too light.", "The remaining notes are on the crystal's structure and ground state.", "r²SCAN can choose the wrong magnetic order, or give one to a crystal that really has none."], "caution": "Some of these results are doubtful; see the notes after them.", "structure": {"cell": {"a": 4.502, "b": 5.171, "c": 7.766, "alpha": 85.33, "beta": 90.27, "gamma": 86.25}, "sites": [["K", "1a", 0, 0, 0], ["Li", "1b", 0, 0, 0.5], ["Hg", "2i", 0.4728, 0.4927, 0.2745], ["F", "2i", 0.1161, 0.7524, 0.3057], ["F", "2i", 0.1526, 0.756, 0.7285], ["F", "2i", 0.35, 0.2505, 0.4822], ["F", "2i", 0.4425, 0.2738, 0.9435]], "relaxed_in": "r²SCAN", "starting_structure": "a calculated one from the Alexandria database"}, "values": {"electron_mass_mₑ": 38, "electron_masses_by_direction_mₑ": {"at 27° from [10−1]": 18, "at 25° from [01−1]": "over 50", "at 11° from [111]": "over 50"}, "electron_density_of_states_mass_mₑ": 23, "effective_density_of_conduction_states_at_300_K_per_cm3": 2.8e+21, "distance_to_the_next_conduction_band_of_its_spin_eV": 0.0, "hole_mass_mₑ": 37, "hole_masses_by_direction_mₑ": {"at 3° from [1−10]": 17, "at 7° from [11−1]": "over 50", "at 8° from [111]": "over 50"}, "hole_density_of_states_mass_mₑ": 29, "effective_density_of_valence_states_at_300_K_per_cm3": 3.9e+21, "distance_to_the_next_valence_band_of_its_spin_eV": 0.0}, "ground_state": {"method": "r²SCAN", "program": "dft", "energy_above_hull_meV_per_atom": 44, "magnetic_order": "antiferromagnetic"}, "notes_on_the_results": {"notes": ["Electrons: 17.8 mₑ at 27° from [10−1], 51 at 25° from [01−1] and 310 at 11° from [111], with a harmonic mean of 37.9. Their density-of-states mass, with all bands and valleys, is 23.0 mₑ. At the edge's own wavevector, the next band of its spin lies 0.06 eV higher. Among the states within 0.1 eV of the edge, that vertical distance falls to zero.", "Holes: 16.7 mₑ at 3° from [1−10], 51 at 7° from [11−1] and 430 at 8° from [111], with a harmonic mean of 36.7. Their density-of-states mass, with all bands and valleys, is 29.1 mₑ. At the edge's own wavevector, the next band of its spin lies 0.07 eV lower. Among the states within 0.1 eV of the edge, that vertical distance falls to zero.", "The gap of these bands, 1.00 eV, is well under HSE06's, 2.30, so their edges may be other states than the real ones, or have other shapes.", "The magnetic cell is twice as large as the crystal's primitive cell. That folds the bands, so the next band can be the same one, brought from another wavevector.", "The interpolation failed our checks on a uniform k-mesh of 160 points, so these masses are from one of 420, with any finer points near the band edges.", "The remaining notes are on the crystal's structure and ground state.", "At its size, the gap in r²SCAN is typically 20 to 40% too narrow, by our tests, and can be under half the real one."], "on_the_method": {"known_error": "We have no test on magnets or on bands as narrow as its electrons' and holes', whose masses depend strongly on the functional, and whose real carriers often hop as small polarons."}}, "run_times": {"this_property": ["r²SCAN single point with band energies, 14 runs (24 atoms, 120 k-points, spin-polarised): from 22 s (bands at 82 k-points) to 2.2 min (bands at 320 k-points) on 16 vCPUs, summing to 16 min.", "BoltzTraP2, band interpolation and Boltzmann transport (24 atoms, 8 bands, 406 irreducible k-points): 7 s on 4 vCPUs (Intel Xeon).", "BoltzTraP2, band interpolation and Boltzmann transport (24 atoms, 8 bands, 1,720 irreducible k-points): 23 s on 32 vCPUs (Intel Xeon).", "Together these used 4.6 vCPU-hours."]}}